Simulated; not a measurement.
{"formula": "CoAlCr4S8", "space_group": "F-43m", "property": "magnetic ordering temperature, exchange couplings and magnons", "method": {"name": "r²SCAN linear response, with a classical Monte Carlo", "program": "The DFT code and UppASD 6.0.2"}, "notes": ["These values belong to the calculated collinear order, which may well not be the real one, and another order would have others.", "The spins are turned slightly, with all the electrons free to relax, and the energy is mapped on E = −Σ J e·e over pairs of unit vectors, so a positive J favours parallel spins.", "The model leaves out anisotropy, which can hold a collinear order against a small gain.", "The Curie–Weiss temperature is much rougher than an ordering temperature, and can have the wrong sign where couplings compete.", "A coupling's neighbours are the number of such pairs that an atom of its first site has, on average.", "The remaining notes are on the crystal's structure and ground state.", "r²SCAN's large moments can open a gap in a chalcogenide or pnictide of Fe, Co or Ni that is really a metal, as FeSe is, though a real gap may also be over twice as wide.", "r²SCAN can choose the wrong magnetic order, or give one to a crystal that really has none."], "caution": "Some of these results are doubtful; see the notes after them.", "values": {"neel_temperature_K": null, "mean_field_temperature_K": null, "curie_weiss_temperature_K": -18, "model_keeps_the_order": false, "magnon_bandwidth_meV": null, "mean_spins_with_what_they_induce_μB": {"Co": 2.12, "Cr": 3.02}, "chief_couplings": [{"pair": "Cr–Cr", "distance_Å": 3.42, "neighbours": 1.5, "spins": "parallel", "J_meV": 9.4}, {"pair": "Cr–Cr", "distance_Å": 3.42, "neighbours": 1.5, "spins": "parallel", "J_meV": 4.3}, {"pair": "Cr–Cr", "distance_Å": 3.6, "neighbours": 1.5, "spins": "opposed", "J_meV": 3.5}, {"pair": "Cr–Cr", "distance_Å": 3.6, "neighbours": 1.5, "spins": "parallel", "J_meV": 0.1}, {"pair": "Cr–Cr", "distance_Å": 7.03, "neighbours": 12, "spins": "half opposed", "J_meV": {"from": -1.3, "to": 0.0}}, {"pair": "Cr–Cr", "distance_Å": 7.82, "neighbours": 3, "spins": "opposed", "J_meV": 0.8}, {"pair": "Cr–Cr", "distance_Å": 7.82, "neighbours": 3, "spins": "parallel", "J_meV": 0.3}, {"pair": "Co–Cr", "distance_Å": 4.11, "neighbours": 6, "spins": "opposed", "J_meV": -12.1}, {"pair": "Co–Cr", "distance_Å": 4.11, "neighbours": 3, "spins": "parallel", "J_meV": 6.5}, {"pair": "Co–Cr", "distance_Å": 4.11, "neighbours": 3, "spins": "opposed", "J_meV": -5.8}, {"pair": "Co–Cr", "distance_Å": 6.5, "neighbours": 6, "spins": "parallel", "J_meV": -0.49}, {"pair": "Co–Cr", "distance_Å": 6.5, "neighbours": 3, "spins": "parallel", "J_meV": -0.32}, {"pair": "Co–Cr", "distance_Å": 6.5, "neighbours": 3, "spins": "opposed", "J_meV": -0.13}]}, "structure": {"cell": {"a": 9.939}, "sites": [["Co", "4a", 0, 0, 0], ["Al", "4c", 0.25, 0.25, 0.25], ["Cr", "16e", 0.6282, 0.6282, 0.6282], ["S", "16e", 0.382, 0.382, 0.382], ["S", "16e", 0.8673, 0.8673, 0.8673]], "relaxed_in": "r²SCAN", "starting_structure": "a guess, made by putting other elements into another crystal's structure, and relaxing or resizing it with learned potentials"}, "ground_state": {"method": "r²SCAN", "program": "dft", "energy_above_hull_meV_per_atom": 0, "magnetic_order": "antiferromagnetic"}, "notes_on_the_results": {"notes": ["In this calculation it is an insulator.", "All of one atom's couplings add up to: Co +104, Cr +40.7 meV. In such a sum each counts as positive where it favours this order. The model fades them out between 7 and 14 Å, and each sum is of the faded ones, though the chief couplings are given whole. Pairs that the crystal's symmetry relates have different couplings in this order, which no Heisenberg model on a rigid lattice would give. One cause may be that the order strains the cell, so that the pairs' lengths differ from those listed by up to 0.07 Å. The couplings are therefore averaged for all but the magnons, and then add up to: Co +32.2, Cr +28.4 meV. In the model, parallel spins lie 21 meV per spin above this order, with the structure held.", "Cooled in UppASD, the model ends in another collinear order, 8.0 meV per spin below this order. That gain is 35.3% of the cooled state's energy. In that state the Co–Cr pairs at 4.11 Å that are parallel in this order have a mean cosine of −1.00, and the Cr–Cr pairs at 7.03 Å that are opposed in this order have a mean cosine of +1.00.", "In a classical Monte Carlo (UppASD) the cooled state orders at 122 K, against 184 K in mean field. Since that state isn't the collinear order that was calculated, neither of its temperatures is given as a value. Couplings from small turns may not hold so far from the calculated order, so they suggest only that turning some spins would lower it.", "The response is on a k-mesh of 64 points, with a smearing of 0.05 eV.", "With the same couplings, quantum spins that all had one S would have mean-field and Curie–Weiss temperatures (S + 1)/S times as large as these classical ones. But the model's moments differ in size, and if the real spins do too, no such factor holds.", "For Cr, Mn, Fe and Ni, r²SCAN's couplings are usually too strong (judging by Alaei et al., arXiv:2504.15764). Classical spins order too low, which partly hides that in the temperature.", "The remaining notes are on the crystal's structure and ground state.", "In its magnetic order, a distortion strains the crystal by up to 0.5% and shifts atoms by up to 0.06 Å, which is averaged out in the structure that is given."]}, "run_times": {"this_property": ["r²SCAN single point (28 atoms, 32 k-points, spin-polarised, light settings): 22 s on 4 vCPUs (AMD EPYC).", "r²SCAN single point with exchange couplings (28 atoms, 64 k-points, spin-polarised): 18 min on 16 vCPUs (Intel Xeon).", "UppASD, classical Heisenberg Monte Carlo temperature scan with the model's ground state and spin waves (10 spins and 1,162 couplings per cell, supercells of some thousands of spins): 4.4 min on 2 vCPUs (AMD EPYC).", "Together these used 5.1 vCPU-hours."]}}